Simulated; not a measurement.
{"formula": "La3Cu6Ga5", "space_group": "Immm", "property": "orbital make-up of the electronic states", "method": {"name": "r²SCAN, with Löwdin's projections of the states", "program": "our DFT code", "known_error": "In our tests on 61 crystals, our DFT code and VASP agreed within 0.05 eV on a centre and 1 point on a share nine times in ten, but another choice of orbitals often changes a share by 10 to 60% of itself, and typically moves a centre by 0.1 eV, or by 0.3 for an early metal's d and 0.7 for a metal's p."}, "notes": ["Our DFT code projects the states on free atoms' orbitals, made orthogonal by Löwdin's method, and our own script averages over energy, so counts and shares are approximate.", "A shell's centre is the mean energy of the middle 80% of its filled states, over all its element's atoms, and its marks are the means around their 10% and 90% points. Its count includes its share of the bonds, so a formally empty shell has one too.", "Energies are from the Fermi level, and states are counted down to −12 eV, or −17 for La 5d, Ga 4s and Ga 4p. A shell may have gaps between its marks, so its centre is a mean and needn't be a level. Weight in a distant band can pull a mark far out, and the centre too.", "Densities of states are of both spins, and are converged to about 5%, except beside narrow peaks and in dips. Those at the Fermi level are averaged over about 0.1 eV, so beside a steep edge they take in its tail.", "The rest of the states lies in shells that aren't named, such as most elements' outer s, or in no orbital, as between the atoms. Most metals' empty p shells aren't projected on, so their neighbours' counts and shares take in part of that weight.", "The d shell of La is wide enough to take in part of the neighbours' states, so its weight in the filled states and at the Fermi level can be too high.", "The f shell of La is empty in the free atom, so its count is mixed in from other states, and its weight in the filled states and at the Fermi level depends much on the projection."], "values": {"filled_shells": {"La 5d": {"electrons_per_atom": 2.4, "centre_eV": -2.58, "lower_mark_eV": -6.8, "upper_mark_eV": -0.3}, "La 4f": {"electrons_per_atom": 0.2, "centre_eV": -1.87, "lower_mark_eV": -4.4, "upper_mark_eV": -0.3}, "Cu 3d": {"electrons_per_atom": 9.7, "centre_eV": -3.18, "lower_mark_eV": -3.9, "upper_mark_eV": -2.4}, "Ga 4s": {"electrons_per_atom": 1.2, "centre_eV": -6.56, "lower_mark_eV": -8.2, "upper_mark_eV": -2.2}, "Ga 4p": {"electrons_per_atom": 2.4, "centre_eV": -2.56, "lower_mark_eV": -6.5, "upper_mark_eV": -0.5}}, "states_at_the_fermi_level_per_eV_per_atom": 0.61, "mean_states_per_eV_per_atom_in_ranges_from_the_fermi_level": {"−1.5 to 0 eV": 0.52, "−0.3 to 0 eV": 0.42, "0 to 0.3 eV": 0.6, "0 to 1.5 eV": 0.37}, "shares_at_the_fermi_level_percent": {"Ga 4p": 38, "La 5d": 36, "Cu 3d": 11, "La 4f": 3, "Ga 4s": 3, "the rest": 8}, "states_at_the_fermi_level_per_eV_per_atom_of_its_element": {"La 5d": 1.04, "La 4f": 0.097, "Cu 3d": 0.15, "Ga 4s": 0.057, "Ga 4p": 0.66}}, "structure": {"cell": {"a": 4.395, "b": 8.789, "c": 13.138}, "sites": [["La", "2a", 0, 0, 0], ["La", "4i", 0, 0, 0.3035], ["Cu", "4h", 0, 0.1914, 0.5], ["Cu", "8l", 0, 0.2807, 0.1284], ["Ga", "2d", 0.5, 0, 0.5], ["Ga", "8l", 0, 0.3522, 0.3408]], "relaxed_in": "r²SCAN", "starting_structure": "a calculated one from the Alexandria database"}, "ground_state": {"method": "r²SCAN", "program": "our DFT code", "energy_above_hull_meV_per_atom": 66, "magnetic_order": "none"}, "notes_on_the_results": {"notes": ["Within 1.5 eV of the Fermi level the density of states, per eV and atom and averaged over about 0.1 eV, is highest (0.68) at +0.05 eV. Within 1.5 eV of the Fermi level it is lowest (0.24) at +1.05 eV."]}, "run_times": {"this_property": ["Our DFT code, r²SCAN single point with density of states (14 atoms, 9×9×9 k-mesh, 17×17×17 k-mesh for the density of states): 3.2 min on 16 vCPUs (Intel Xeon)."]}}